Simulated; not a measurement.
{"formula": "CdZn4Se5", "space_group": "R3m", "property": "point defect", "of": {"defect": "Li on Cd's site"}, "method": {"name": "DD-RSH-CAM supercell at one k-point, with the atoms held where r²SCAN left them after a search in PBEsol, and corrected for its size", "program": "VASP 6.6.1, with our DFT code for the band gap and the permittivities, and pydefect 0.10.1 for the correction", "known_error": "Four deep acceptors' levels were 0.4 to 1.2 eV deeper than measured."}, "notes": ["Charges from +1 to −1 were calculated, in a supercell of 70 atoms whose images lie 10.7 Å apart. There, at one mean-value k-point, away from Γ, VASP relaxed eight defect structures with PBEsol, and then, with r²SCAN, the best at each charge that the defect held. A relaxation stops, often at its first step in the second functional, once it is predicted to gain under 4 meV more in the first or 8 meV in the second, and that gain is counted. One that runs out of steps may have up to 50 meV left. The size correction (after Kumagai and Oba) uses a static permittivity of 9.6 to 9.8 by axis.", "VASP then ran DD-RSH-CAM on four of the defect's structures and on the perfect cell, with the atoms held. Those are the states that were stable in r²SCAN or might become so, and the hybrid hasn't tested any other charge. The valence-band top is the perfect cell's highest level, moved by r²SCAN's step from its k-point to the true top, and the gap of 2.5 eV is DD-RSH-CAM's by our DFT code. DD-RSH-CAM's share of exact exchange falls from 100% at short range to 15% at long range, which is the inverse of the crystal's electronic permittivity, and is half way between at 0.4 Å.", "Only the nearest neighbours are listed, so longer bonds may be left out.", "The remaining notes are on the crystal's structure and ground state.", "The gap in r²SCAN is typically 20 to 30% too narrow, by our tests."], "caution": "The crystal's structure or ground state is in some doubt; see the notes after the results.", "values": {"host_band_gap_eV": 2.46, "stable_charges": [0, -1], "further_charges_may_be_stable": true, "transition_levels": [{"charges": "0/-1", "above_valence_band_eV": 0.53, "below_conduction_band_eV": 1.92}]}, "structure": {"cell": {"a": 4.061, "c": 50.14}, "sites": [["Cd", "3a", 0, 0, 0], ["Zn", "3a", 0, 0, 0.1979], ["Zn", "3a", 0, 0, 0.4018], ["Zn", "3a", 0, 0, 0.5958], ["Zn", "3a", 0, 0, 0.7998], ["Se", "3a", 0, 0, 0.0526], ["Se", "3a", 0, 0, 0.2468], ["Se", "3a", 0, 0, 0.4507], ["Se", "3a", 0, 0, 0.6445], ["Se", "3a", 0, 0, 0.8487]], "relaxed_in": "r²SCAN", "starting_structure": "a calculated one from the Alexandria database"}, "ground_state": {"method": "r²SCAN", "program": "our DFT code", "energy_above_hull_meV_per_atom": 17, "magnetic_order": "none"}, "notes_on_the_results": {"notes": ["As the Fermi level rises through the gap, the defect's charge goes from 0 to −1. (0/−1) lies 0.53 eV above the valence-band top and 1.92 eV below the conduction-band bottom. No positive state was found to be stable in the gap (but no starting structure put a second hole into the first one's distortion).", "Counting from the valence-band top, the study from r²SCAN's energies, in HSE06's gap of 1.9 eV, has (0/−1) at 0.27 eV. That puts (0/−1) 1.63 eV below HSE06's conduction-band bottom. That study's energy at a charge of 0 isn't plain r²SCAN's, whose self-interaction tends to spread a carrier. The trapped hole's energy is taken from its orbital, as calculated in the same structure without that carrier.", "At a charge of −1, it has 4 Se at 2.44 to 2.53 Å, where Cd had 4 Se at 2.59 to 2.64 Å. At a charge of 0, with one unpaired electron and 89% of the atoms' spin on seven Se, it has 4 Se at 2.46 to 2.51 Å, where Cd had 4 Se at 2.59 to 2.64 Å.", "The remaining notes are on the crystal's structure and ground state.", "Another structure of this formula, one from the Materials Project in space group I-4m2, lies 8 meV per atom below the crystal."]}, "run_times": {"this_property": ["Our DFT code, r²SCAN DFPT permittivity and Born charges with their ground state (10 atoms, 121 k-points, further k-points of its own for the field's response): 62 s on 16 vCPUs (AMD EPYC).", "Our DFT code, RPA@r²SCAN dielectric matrix at one q-point with its ground state (10 atoms, 4 k-points, 996 empty bands, 150 eV screening cutoff): 33 s on 16 vCPUs (Intel Xeon).", "Our DFT code, DD-RSH-CAM single point (10 atoms, 100 k-points): 91 s on 16 vCPUs (AMD EPYC).", "Our DFT code, r²SCAN single point (10 atoms, 49 k-points): 9 s on 4 vCPUs (AMD EPYC).", "Our DFT code, HSE06 single point (10 atoms, 100 k-points): 84 s on 16 vCPUs (AMD EPYC).", "Our DFT code, r²SCAN single point with band energies (10 atoms, 100 k-points, bands at 4 k-points): 11 s on 4 vCPUs (AMD EPYC).", "Our DFT code, r²SCAN DFPT Γ-point phonons, permittivity and Born charges with their ground state (10 atoms, 121 k-points, further k-points of its own for the field's response): 79 s on 16 vCPUs (AMD EPYC).", "pydefect, finite-size charge corrections, 14 runs: 2 to 6 s each on 4 vCPUs (AMD EPYC), summing to 40 s.", "Its runs, timed or not, include those on the perfect crystal, and the semilocal search for the defect's structures."]}}